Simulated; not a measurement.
{"formula": "Sc2Co2Ga", "space_group": "Immm", "property": "electric field gradients and quadrupole couplings", "method": {"name": "r²SCAN", "program": "dft", "known_error": "In our tests on 74 crystals, none a known magnet or with a U, 83 quadrupole couplings lay typically 10% from the measured ones, but small ones can be far off, and in four salts with nearly degenerate d orbitals Fe's Mössbauer splittings were mostly 1.6 to 3 times too large."}, "notes": ["The gradients are for atoms at rest. Vzz is the tensor's principal value of largest size. A coupling is the size of eQVzz/h, for the isotope's tabulated quadrupole moment Q (Stone, IAEA, INDC(NDS)-0833, 2021).", "The remaining notes are on the crystal's structure and ground state.", "r²SCAN puts the magnetic metals Cr, Fe and Co too low in energy beside many of their compounds, so one that has been made can seem unstable, most of all where that element is among its competing phases.", "r²SCAN can give a metal moments that are too large, or that the real one lacks, and can choose the wrong order."], "caution": "Some of these results are doubtful; see the notes after them.", "structure": {"cell": {"a": 4.039, "b": 5.122, "c": 7.586}, "sites": [["Sc", "4i", 0, 0, 0.2934], ["Co", "4g", 0, 0.2814, 0], ["Ga", "2b", 0, 0.5, 0.5]], "relaxed_in": "r²SCAN", "starting_structure": "a calculated one, made by putting other elements into a structure from the Materials Project or the Crystallography Open Database and relaxing it with the learned potential PET-OMat"}, "values": {"sites": {"Sc": {"Vzz_1e21_V_per_m2": -2.32, "asymmetry": 0.6, "isotope": "45Sc", "quadrupole_coupling_size_MHz": 12.4, "highest_NQR_line_MHz": 2.55}, "Co": {"Vzz_1e21_V_per_m2": 1.04, "asymmetry": 0.55, "isotope": "59Co", "quadrupole_coupling_size_MHz": 10.5, "highest_NQR_line_MHz": 2.19}, "Ga": {"Vzz_1e21_V_per_m2": 10.6, "asymmetry": 0.71, "Vzz_axis": "along c", "isotope": "69Ga", "quadrupole_coupling_size_MHz": 44.0, "highest_NQR_line_MHz": 23.8}}}, "ground_state": {"method": "r²SCAN", "program": "dft", "energy_above_hull_meV_per_atom": 62, "magnetic_order": "antiferromagnetic"}, "notes_on_the_results": {"notes": ["By Löwdin's projections, Ga's p orbital along the axis of Vzz holds 0.89 electrons, and the two across it 0.99 each on average. These counts move charge from anions to cations, so they compare only between sites with like neighbours, and to about 0.03 electron. In our tests an imbalance of under 0.2 electron followed the gradient poorly.", "At Sc and Co, a coarser mesh of k-points may change the gradient by up to a quarter, or by 0.04 × 10²¹ V/m² where it is small.", "The gradients are those of the magnetic state, whose order, uneven filling of the orbitals or slight distortion can give a site a gradient or an asymmetry that the structure's symmetry forbids. Where it makes a site's atoms differ, the largest is given. Vzz runs from −2.32 to −2.05 at Sc. An NQR line leaves out the hyperfine field of that order, which would split it."]}, "run_times": {"this_property": ["r²SCAN single point with electric field gradients, 2 runs (20 atoms, spin-polarised): 63 s (280 k-points) and 97 s (594 k-points) on 16 vCPUs (AMD EPYC).", "r²SCAN single point (20 atoms, 288 k-points, spin-polarised): 83 s on 16 vCPUs (AMD EPYC).", "Together these used 65 vCPU-minutes."]}}